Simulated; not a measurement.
{"formula": "AgGeO(AsO4)", "space_group": "C2/c", "property": "spin–orbit splittings at the band edges", "method": {"name": "r²SCAN with spin–orbit coupling", "program": "dft", "known_error": "In our tests on 11 semiconductors with no atom heavier than tellurium, r²SCAN's split-off energies were typically 5% under the measured ones (in Carrier and Wei, arXiv:cond-mat/0403409), while its gaps are usually too narrow, and its spin splittings have had only one test against measurement (Sakano et al., arXiv:1205.3005)."}, "notes": ["The bands, and so the gap, were made self-consistent with spin–orbit coupling, with no atom moved.", "The crystal has an inversion, which with time reversal keeps every level twofold, so no band's spins are split.", "Coordinates of k are in the reciprocal axes of the conventional cell.", "The remaining notes are on the crystal's structure and ground state.", "r²SCAN puts Cu's and Ag's filled d levels too high, so such a compound's gap is typically 0.8 to 1.5 eV too narrow, and can close."], "structure": {"cell": {"a": 6.707, "b": 8.81, "c": 6.83, "beta": 113.94}, "sites": [["Ag", "4e", 0, 0.334, 0.25], ["Ge", "4a", 0, 0, 0], ["As", "4e", 0, 0.6884, 0.25], ["O", "4e", 0, 0.0656, 0.25], ["O", "8f", 0.104, 0.2001, 0.6109], ["O", "8f", 0.195, 0.4262, 0.9226]], "relaxed_in": "r²SCAN", "starting_structure": "a calculated one from the Alexandria database"}, "values": {"r²SCAN_gap_without_the_coupling_eV": 1.08, "r²SCAN_gap_with_the_coupling_eV": 1.03, "valence_top_at": "zone-boundary point k = (0, 1, 0)", "conduction_bottom_at": "Γ", "valence_spin_splitting_meV": 0, "valence_spin_splitting_coefficient_α_eV_Å": 0, "conduction_spin_splitting_meV": 0, "conduction_spin_splitting_coefficient_α_eV_Å": 0}, "ground_state": {"method": "r²SCAN", "program": "dft", "energy_above_hull_meV_per_atom": 40, "magnetic_order": "none"}, "notes_on_the_results": {"notes": ["Without the coupling, neither edge is a threefold level that lies clear of the other bands, so no split-off energy is given."]}, "run_times": {"this_property": ["r²SCAN+SOC single point with band energies (16 atoms, 48 k-points, with a search for the band edges over many further k-points): 15 s on 16 vCPUs (AMD EPYC)."]}}